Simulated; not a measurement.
{"formula": "Zr3Ti2Pt3", "space_group": "P6_3/mcm", "property": "relaxed structure and formation energy", "method": {"name": "r²SCAN", "program": "our DFT code", "known_error": "On alloys and other crystals with few anions or none in our tests, it missed measured formation enthalpies by 0.05 eV per atom and volumes by 1.5% on average. Its competing phases and elements may have used any of our builds. Put on one zero, their energies agreed within 0.13 meV per atom in nine of ten, but about one magnetic run in fifty ended in another state."}, "notes": ["A learned potential took the relaxation's first steps, and DFT finished it. No distortion of lower symmetry was looked for, except any that an order of spins or orbitals brings, so the crystal may be unstable against one.", "The values with spin–orbit coupling rest on a further run, with no atom moved and the spins started along c. All the others leave it out. In our tests on six compounds, our DFT code and VASP differed by 0.01 eV per atom on average in the coupling's effect on the formation energy.", "The hull is built from a list of measured and predicted phases of these elements, in the same method. Most of those were relaxed by a learned potential and then loosely by DFT, which in a few left the potential's cell as it was.", "In our tests the cohesive energies of 22 transition metals missed by 0.4 eV per atom on average, and a compound carries its elements' errors in proportion.", "The states at the Fermi level are averaged over about 0.1 eV.", "The formation energy is relative to ω-Zr (lower in r²SCAN than its usual form), ω-Ti (lower in r²SCAN than its usual form) and fcc Pt.", "Our list of phases has no other structure of this formula, so none was compared."], "caution": "Some of these results are doubtful; see the notes after them.", "structure": {"cell": {"a": 8.109, "c": 5.175}, "sites": [["Zr", "6g", 0.2513, 0, 0.25], ["Ti", "4d", "1/3", "2/3", 0], ["Pt", "6g", 0.5953, 0, 0.25]], "relaxed_in": "r²SCAN", "before_relaxation": {"source": "a guess, made by putting other elements into another crystal's structure, and relaxing or resizing it with learned potentials", "space_group": "P6_3/mcm", "cell": {"a": 8.162, "c": 5.09}, "sites": [["Zr", "6g", 0.2503, 0, 0.25], ["Ti", "4d", "1/3", "2/3", 0], ["Pt", "6g", 0.599, 0, 0.25]]}}, "values": {"formation_energy_eV_per_atom": -0.966, "energy_above_hull_meV_per_atom": 0, "cohesive_energy_eV_per_atom": 6.4, "band_gap_eV": 0.0, "states_at_fermi_level_per_eV_per_atom": 0.7, "unenhanced_sommerfeld_coefficient_mJ_per_K2_per_mol_of_atoms": 1.64, "density_g_per_cm3": 10.76, "volume_Å3_per_atom": 18.42, "magnetic_order": "antiferromagnetic", "kind_of_order_is_decided_in_this_method": true, "net_moment_μB_per_formula_unit": 0.0, "formation_energy_with_spin_orbit_eV_per_atom": -0.977, "band_gap_with_spin_orbit_eV": 0.0, "states_at_fermi_level_with_spin_orbit_per_eV_per_atom": 0.71, "dimensions_of_bonding": 3, "is_polar": false, "nearest_neighbours_Å": {"Ti–Ti": 2.59, "Ti–Pt": 2.78, "Zr–Pt": 2.79}, "neighbours": {"Zr": "5 Pt (1 at 2.79 and 4 at 2.87 Å), 6 Zr (4 at 3.29 and 2 at 3.53 Å) and 4 Ti at 3.35 Å", "Ti": "2 Ti at 2.59 Å, 6 Pt at 2.78 Å and 6 Zr at 3.35 Å", "Pt": "4 Ti at 2.78 Å, 5 Zr (1 at 2.79 and 4 at 2.87 Å) and 2 Pt at 3.01 Å"}, "lowest_mixture_of_other_formulas": [{"formula": "ZrPt", "space_group": "Cmcm", "share_of_atoms": 0.417, "formation_energy_eV_per_atom": -1.207, "structure_is_from": "the Materials Project"}, {"formula": "Ti3Pt", "space_group": "Pm-3n", "share_of_atoms": 0.333, "formation_energy_eV_per_atom": -0.694, "structure_is_from": "the Materials Project"}, {"formula": "Zr2Pt", "space_group": "I4/mcm", "share_of_atoms": 0.25, "formation_energy_eV_per_atom": -0.825, "structure_is_by_analogy": true}], "energy_above_that_mixture_meV_per_atom": -26}, "notes_on_the_results": {"notes": ["The relaxed crystal is itself among the listed phases, one built by analogy with a form of Zr₃Ti₂Ga₃.", "DFT often gives a metal weak moments that the real one lacks, so this one's may not be real.", "In its magnetic order, a distortion shifts atoms by up to 0.01 Å, which is averaged out in the structure that is given."]}, "run_times": {"relaxation_and_ground_state": ["The learned potential PET-MAD, first guess at the structure, which DFT may not use (16 atoms): 8 s on 4 vCPUs (AMD EPYC).", "Our DFT code, r²SCAN single point, 9 runs (16 atoms): from 12 s (175 k-points, light settings) to 34 s (175 k-points, spin-polarised, light settings) on 4 vCPUs (AMD EPYC), summing to 3.8 min.", "Our DFT code, r²SCAN single point, 7 runs (spin-polarised): from 19 s (16 atoms, 175 k-points, light settings) to 62 s (32 atoms, 180 k-points) on 16 vCPUs (AMD EPYC), summing to 3.8 min.", "Our DFT code, r²SCAN relaxation, 6 runs: from 14 s (16 atoms, 175 k-points, 5 steps) to 90 s (32 atoms, 100 k-points, spin-polarised, 5 steps) on 16 vCPUs (AMD EPYC), summing to 2.8 min.", "Our DFT code, r²SCAN single point with band energies (32 atoms, 180 k-points, bands at 58 k-points, spin-polarised): 2.5 min on 16 vCPUs (AMD EPYC).", "Our DFT code, r²SCAN single point with density of states (32 atoms, 48 k-points, 384-point k-mesh for the density of states, spin-polarised): 61 s on 16 vCPUs (AMD EPYC).", "Our DFT code, r²SCAN+SOC single point with density of states (32 atoms, 48 k-points, 384-point k-mesh for the density of states): 2.1 min on 16 vCPUs (AMD EPYC).", "Together these used 3.5 vCPU-hours."]}}